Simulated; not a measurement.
{"formula": "La3NbN4", "space_group": "Pmn2_1", "property": "Bader charges", "method": {"name": "r²SCAN, with Bader's analysis of the density", "program": "our DFT code", "known_error": "In our tests on over 100 crystals, our DFT code's and VASP's mean charges of an element differed by 0.01 e in the median, and by about 0.3 e at most, in perchlorates, where our DFT code's match a calculation with all the electrons."}, "notes": ["Sites are numbered by element in the order of the structure's list, and are given only where an element's atoms differ by 0.05 e or more.", "A Bader charge is not an oxidation state: in a salt it's usually smaller, and in an alloy it also counts how the atoms share the space.", "Our own script averages the atoms' charges, and gives any maximum of the density on a bond between two like atoms of a non-metal or metalloid to those atoms.", "Electrons between the atoms, as in an electride, count as an atom's unless the density has a maximum there.", "The remaining notes are on the crystal's structure and ground state.", "r²SCAN can give a metal moments that are too large, or that the real one lacks, and can choose the wrong order."], "caution": "The crystal's structure or ground state is in some doubt; see the notes after the results.", "values": {"mean_charges_e": {"La": 1.57, "Nb": 2.21, "N": -1.73}, "charges_of_unlike_sites_e": {"La1": 1.52, "La2": 1.59, "N1": -1.75, "N2": -1.65, "N3": -1.76}, "mean_basin_volumes_Å3": {"La": 24.1, "Nb": 12.8, "N": 17.4}}, "structure": {"cell": {"a": 7.882, "b": 7.14, "c": 5.492}, "sites": [["La", "2a", 0, 0.1558, 0], ["La", "4b", 0.2494, 0.3461, 0.4969], ["Nb", "2a", 0, 0.8337, 0.5393], ["N", "2a", 0, 0.1088, 0.4779], ["N", "2a", 0, 0.8314, 0.8916], ["N", "4b", 0.2152, 0.7013, 0.471]], "relaxed_in": "r²SCAN", "starting_structure": "a calculated one from the Alexandria database"}, "ground_state": {"method": "r²SCAN", "program": "our DFT code", "energy_above_hull_meV_per_atom": 75, "magnetic_order": "ferromagnetic", "kind_of_order_is_decided_in_this_method": false}, "notes_on_the_results": {"notes": ["The remaining notes are on the crystal's structure and ground state.", "The magnetic order is undecided, since a rougher run with opposed spins, which are slight within the atomic spheres, ended near or below parallel spins and wasn't followed up."]}, "run_times": {"this_property": ["Our DFT code, r²SCAN single point with Bader charges (16 atoms, 300 k-points, spin-polarised): 60 s on 16 vCPUs (AMD EPYC)."]}}